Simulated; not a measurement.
{"material": "amorphous SiO₂/largely crystalline HfO₂ with an oxide layer of 75% Pr and 25% Sc", "family": "dipole layers between amorphous silica and largely crystalline hafnia", "design": {"dopant": "Pr", "codopant": "Sc", "share": 25}, "added_cations_1e14_per_cm2": {"Pr": 5.44, "Sc": 1.81}, "method": "Learned potentials made this structure. NEP89 quenched the two films, and PET-MAD relaxed them, and then, with every mass set to 25 u, melted the middle of the stack at 5000 K, held it at 3200 K for 4.5 ps, cooled it to 1400 K in 9 ps and then to 100 K, and relaxed it. r²SCAN in our DFT code at 500 eV (PAW, Γ point, dipole correction) then relaxed it for up to 12 steps, towards 0.12 eV/Å. Atoms tagged 0 stayed where the potentials put them, and those tagged 2 moved as one body. The undoped stacks' and crystalline oxides' values were calculated beforehand in our DFT code, with the same PAW files. A threshold shift is the vacuum step of a blank, which is the same stack with a layer of HfO₂, less this stack's. The learned potential is poor for open 4f shells, so it melted La in place of Pr, and only the DFT relaxation tells the two apart. There Pr is trivalent, with its 4f electrons held in the core, so their levels are left out of the gap.", "check_against_measurements": "This method missed its check: for six elements, differences between mean shifts were 0.32 V off, where 0.25 was allowed and predicting no change gives 0.44. That supports a large change's direction, and not its size. The other quantities are unchecked. No measured shift was compared for Pr. Measured with Sc alone, in other stacks: −0.05 V for a whole film of its oxide, with fixed charge taken out (Adachi et al., ECS Transactions 11(4), 157, 2007).", "limits": "There is no silicon channel, gate metal or fixed charge, and the layer was put at the interface by hand. The potentials have no explicit long-range electrostatics. PET-MAD's energies favour large dipoles more than r²SCAN's do, so it probably exaggerates differences between layers. The slab's free faces can set its gap. The melt's height is fixed by an assumed volume for each oxide, which the added thickness mostly repeats.", "note": "This is one small glass. Its step scatters from glass to glass by 0.6 to 1.2 V, depending on the layer, so only the mean of many is a prediction. A state's shares are as our DFT code divides it among the atoms, and another division would give other shares.", "caution": "Some of these results are doubtful; see the notes after them.", "zero_of_the_shifts": "The blank only adds HfO₂ to HfO₂, which should shift nothing, yet its vacuum step lies 0.26 ± 0.05 V from that of the stack with no layer, for an unknown cause. So the zero of these shifts is unsure by about that much, and those from the blank were mostly more negative than the measured ones.", "threshold_shift_of_all_cells_V": {"mean": -0.651, "standard_error": 0.072, "cells": 128, "mean_from_the_stack_with_no_layer": -0.387}, "r2SCAN": {"vacuum_step_hafnia_less_silica_eV": -1.481, "slab_gap_eV": 3.816, "highest_filled_state_shares": {"Si": 0.02, "O": 0.95, "Hf": 0.01, "Sc": 0.0, "Pr": 0.03}, "lowest_empty_state_shares": {"Si": 0.0, "O": 0.39, "Hf": 0.61, "Sc": 0.0, "Pr": 0.0}, "threshold_shift_V": -0.54, "largest_force_left_eV_per_angstrom": 0.051, "dopants": {"Pr": {"effective_coordination_number": 5.47, "oxygen_bond_angstrom": 2.399, "share_of_its_oxygens_on_Si": 0.37, "share_of_its_oxygens_on_Hf": 0.74}, "Sc": {"effective_coordination_number": 4.92, "oxygen_bond_angstrom": 2.064, "share_of_its_oxygens_on_Si": 0.33, "share_of_its_oxygens_on_Hf": 0.67}}, "Si_O_Si_bridges": 40, "oxygens_on_one_Si": 16, "O_O_bonds": 0}, "structure_from_the_learned_potentials": {"cell_angstrom": [10.5, 10.5, 29.0], "elements": "Si O O Si O O Si O O O O O O O O O O O Si Si O Si O O O O Si Si O O Si O O Si Si O Si O Si Si O O O O Si Si O O O O O O O Si Si O O O Si Si Si O O Si O O O Si O O O Si O Hf Hf O Hf O O O Hf O O Hf O O O O O O Hf Hf Hf O O O O Hf O Hf Hf O O Hf Hf O O Hf O Hf Hf O Hf O Hf O Hf O O O O O Hf O O Hf O O O Hf O O O O O O O O O O O Hf O Hf O Sc O O Pr O O Pr O Sc O O O Pr Pr Pr Pr O O O", "tags": "11011001011100100110111101100100010001010000011110010010001101101000101011122212211221222112121122221112122112222112111122112212112121122122111211111111111111111111", "positions_angstrom": [[5.48, 9.427, 16.647], [3.752, 6.92, 9.578], [6.627, 9.704, 5.354], [9.757, 3.837, 12.112], [8.213, 4.799, 14.752], [6.718, 4.893, 7.548], [4.509, 2.993, 8.261], [5.867, 2.982, 9.179], [7.6, 8.615, 7.646], [1.89, 2.274, 10.932], [9.541, 7.819, 12.315], [6.056, 8.768, 9.678], [5.556, 5.339, 5.211], [1.045, 4.351, 5.872], [3.809, 9.648, 9.756], [8.348, 3.036, 8.211], [1.243, 9.675, 5.485], [7.784, 4.769, 9.921], [0.306, 7.56, 11.291], [0.204, 8.68, 6.262], [4.747, 8.048, 11.734], [0.714, 0.136, 14.381], [3.635, 6.556, 14.046], [8.757, 9.651, 9.655], [4.457, 6.346, 7.33], [4.151, 10.214, 16.054], [4.569, 8.242, 10.176], [7.862, 9.688, 6.431], [9.864, 2.401, 6.174], [1.638, 7.122, 12.062], [4.021, 10.445, 8.371], [7.293, 3.114, 5.763], [2.915, 6.08, 5.238], [0.703, 2.356, 9.754], [3.371, 5.82, 8.393], [4.822, 3.277, 6.682], [7.117, 3.914, 8.792], [0.502, 4.562, 12.804], [1.555, 5.878, 6.127], [8.7, 5.935, 10.527], [3.652, 4.265, 8.811], [3.831, 10.454, 5.25], [1.917, 5.953, 7.708], [3.85, 1.557, 8.46], [6.113, 4.17, 6.209], [2.215, 1.767, 12.516], [7.889, 7.231, 10.082], [9.032, 2.834, 13.177], [1.988, 2.414, 17.778], [1.891, 1.73, 6.103], [5.171, 9.845, 7.389], [3.459, 0.783, 12.682], [8.015, 0.734, 6.92], [0.844, 2.901, 6.608], [8.848, 3.316, 14.782], [9.223, 9.119, 5.753], [2.683, 10.059, 7.535], [0.941, 3.118, 8.221], [10.383, 9.731, 9.263], [7.575, 8.572, 9.246], [2.395, 0.167, 6.048], [10.262, 6.333, 10.278], [0.273, 0.82, 9.338], [8.362, 2.306, 6.74], [0.621, 8.908, 10.44], [4.749, 7.971, 5.332], [0.517, 7.113, 5.87], [4.431, 6.442, 5.716], [6.426, 5.792, 17.449], [0.293, 8.938, 7.869], [10.039, 3.156, 10.648], [5.069, 9.499, 5.79], [3.874, 5.3, 18.546], [0.792, 2.231, 19.552], [7.599, 7.242, 16.614], [3.737, 9.054, 21.97], [4.855, 7.306, 22.258], [6.22, 0.303, 23.731], [1.902, 5.114, 15.696], [3.736, 5.56, 21.97], [4.852, 0.305, 22.256], [9.838, 7.846, 20.052], [2.644, 7.742, 16.685], [7.518, 9.048, 23.359], [3.737, 2.057, 21.968], [8.009, 7.764, 14.67], [8.988, 5.552, 21.97], [6.264, 2.049, 21.772], [8.662, 0.299, 23.781], [8.74, 5.206, 12.022], [1.842, 5.862, 13.616], [2.27, 9.053, 23.363], [4.074, 9.035, 19.672], [3.413, 3.807, 23.782], [10.255, 3.796, 20.188], [0.423, 9.053, 17.489], [8.662, 3.797, 23.78], [4.852, 3.808, 22.256], [8.667, 7.301, 23.787], [7.515, 2.048, 23.357], [6.447, 1.882, 19.671], [2.588, 10.015, 18.668], [5.336, 1.987, 18.013], [2.267, 2.055, 23.358], [3.778, 3.213, 18.383], [0.971, 3.806, 23.732], [8.989, 9.048, 21.97], [7.958, 8.68, 19.832], [4.902, 7.219, 20.202], [10.106, 7.3, 22.262], [10.102, 3.8, 22.257], [1.018, 9.044, 21.779], [7.517, 5.55, 23.359], [0.104, 0.298, 20.078], [0.863, 9.016, 19.503], [3.419, 7.308, 23.789], [2.211, 9.664, 16.637], [1.731, 9.374, 14.56], [5.003, 3.657, 20.142], [7.661, 0.278, 19.494], [6.266, 9.047, 21.775], [6.225, 7.301, 23.732], [1.814, 3.067, 15.728], [5.304, 8.944, 18.17], [6.221, 3.804, 23.73], [2.267, 5.556, 23.362], [4.877, 0.312, 20.217], [1.014, 2.049, 21.774], [0.435, 6.846, 14.588], [2.169, 5.595, 19.831], [6.265, 5.551, 21.774], [0.925, 5.675, 18.376], [1.015, 5.549, 21.776], [9.815, 2.196, 18.185], [2.386, 3.581, 19.929], [3.413, 0.307, 23.781], [8.986, 2.048, 21.966], [7.31, 3.734, 19.322], [0.976, 7.3, 23.737], [0.971, 0.305, 23.732], [9.331, 6.348, 16.789], [5.968, 5.494, 19.496], [8.136, 8.709, 17.832], [10.103, 0.3, 22.257], [6.672, 10.491, 16.447], [0.817, 6.727, 16.602], [9.656, 10.339, 14.692], [6.091, 10.471, 13.742], [5.598, 1.719, 15.305], [1.293, 0.961, 15.711], [5.678, 8.038, 15.83], [4.013, 9.126, 13.474], [0.839, 0.932, 12.976], [9.154, 6.38, 13.862], [10.276, 3.309, 15.574], [7.858, 2.254, 15.523], [2.379, 2.917, 13.734], [8.022, 9.619, 13.229], [8.933, 0.433, 17.059], [9.16, 4.465, 18.237], [4.235, 6.005, 16.155], [7.464, 6.81, 19.674], [2.358, 7.685, 19.884], [3.867, 3.439, 16.291]]}, "structure_after_r2SCAN": {"cell_angstrom": [10.5, 10.5, 29.0], "elements": "Si O O Si O O Si O O O O O O O O O O O Si Si O Si O O O O Si Si O O Si O O Si Si O Si O Si Si O O O O Si Si O O O O O O O Si Si O O O Si Si Si O O Si O O O Si O O O Si O Hf Hf O Hf O O O Hf O O Hf O O O O O O Hf Hf Hf O O O O Hf O Hf Hf O O Hf Hf O O Hf O Hf Hf O Hf O Hf O Hf O O O O O Hf O O Hf O O O Hf O O O O O O O O O O O Hf O Hf O Sc O O Pr O O Pr O Sc O O O Pr Pr Pr Pr O O O", "tags": "11011001011100100110111101100100010001010000011110010010001101101000101011122212211221222112121122221112122112222112111122112212112121122122111211111111111111111111", "positions_angstrom": [[5.605, 9.329, 16.42], [3.759, 6.913, 9.567], [6.627, 9.704, 5.354], [9.879, 3.789, 12.035], [8.249, 4.692, 14.614], [6.718, 4.893, 7.548], [4.509, 2.993, 8.261], [5.868, 2.982, 9.173], [7.6, 8.615, 7.646], [1.951, 2.206, 10.787], [9.596, 7.698, 12.212], [6.067, 8.801, 9.626], [5.556, 5.339, 5.211], [1.045, 4.351, 5.872], [3.816, 9.62, 9.738], [8.348, 3.036, 8.211], [1.243, 9.675, 5.485], [7.762, 4.774, 9.929], [0.338, 7.514, 11.159], [0.204, 8.68, 6.262], [4.897, 7.978, 11.672], [0.75, 0.007, 14.142], [3.744, 6.529, 13.83], [8.762, 9.629, 9.666], [4.457, 6.346, 7.33], [4.261, 10.147, 15.894], [4.604, 8.226, 10.146], [7.862, 9.688, 6.431], [9.864, 2.401, 6.174], [1.701, 7.042, 11.838], [4.021, 10.445, 8.371], [7.293, 3.114, 5.763], [2.915, 6.08, 5.238], [0.724, 2.319, 9.689], [3.371, 5.82, 8.393], [4.822, 3.277, 6.682], [7.117, 3.914, 8.792], [0.668, 4.467, 12.685], [1.555, 5.878, 6.127], [8.724, 5.926, 10.496], [3.652, 4.265, 8.811], [3.831, 10.454, 5.25], [1.917, 5.953, 7.708], [3.85, 1.557, 8.46], [6.113, 4.17, 6.209], [2.284, 1.587, 12.311], [7.866, 7.222, 10.103], [9.184, 2.767, 13.094], [2.169, 2.219, 17.486], [1.891, 1.73, 6.103], [5.171, 9.845, 7.389], [3.498, 0.58, 12.388], [8.015, 0.734, 6.92], [0.844, 2.901, 6.608], [8.957, 3.25, 14.672], [9.223, 9.119, 5.753], [2.683, 10.059, 7.535], [0.941, 3.118, 8.221], [10.378, 9.729, 9.247], [7.581, 8.559, 9.242], [2.395, 0.167, 6.048], [10.256, 6.336, 10.113], [0.243, 0.81, 9.261], [8.362, 2.306, 6.74], [0.639, 8.922, 10.411], [4.749, 7.971, 5.332], [0.517, 7.113, 5.87], [4.431, 6.442, 5.716], [6.454, 5.609, 17.143], [0.293, 8.938, 7.869], [10.08, 3.121, 10.569], [5.069, 9.499, 5.79], [3.981, 5.157, 18.288], [0.946, 2.052, 19.267], [7.672, 7.107, 16.469], [3.905, 8.894, 21.675], [5.022, 7.146, 21.964], [6.387, 0.143, 23.436], [2.044, 5.026, 15.46], [3.904, 5.4, 21.676], [5.02, 0.145, 21.962], [9.981, 7.674, 19.779], [2.744, 7.693, 16.468], [7.686, 8.888, 23.065], [3.905, 1.897, 21.674], [8.05, 7.65, 14.535], [9.155, 5.392, 21.676], [6.432, 1.889, 21.478], [8.83, 0.139, 23.487], [8.873, 5.153, 11.965], [1.971, 5.855, 13.411], [2.437, 8.893, 23.069], [4.212, 8.88, 19.397], [3.581, 3.647, 23.488], [10.423, 3.633, 19.893], [0.519, 8.974, 17.25], [8.83, 3.637, 23.486], [5.02, 3.648, 21.962], [8.835, 7.141, 23.493], [7.682, 1.888, 23.062], [6.612, 1.748, 19.381], [2.707, 9.885, 18.456], [5.491, 1.849, 17.72], [2.434, 1.895, 23.064], [3.928, 3.07, 18.093], [1.138, 3.646, 23.438], [9.157, 8.888, 21.675], [8.099, 8.548, 19.556], [5.06, 7.066, 19.918], [10.274, 7.14, 21.967], [10.27, 3.64, 21.963], [1.186, 8.884, 21.485], [7.685, 5.39, 23.065], [0.238, 0.131, 19.821], [1.002, 8.852, 19.25], [3.586, 7.148, 23.495], [2.295, 9.62, 16.416], [1.833, 9.305, 14.353], [5.151, 3.489, 19.847], [7.821, 0.149, 19.223], [6.433, 8.887, 21.481], [6.393, 7.141, 23.438], [1.925, 2.967, 15.485], [5.49, 8.798, 17.938], [6.388, 3.644, 23.436], [2.434, 5.396, 23.068], [5.039, 0.156, 19.928], [1.182, 1.889, 21.48], [0.576, 6.827, 14.403], [2.279, 5.42, 19.55], [6.433, 5.391, 21.48], [1.027, 5.498, 18.101], [1.183, 5.389, 21.482], [10.0, 2.012, 17.914], [2.541, 3.411, 19.635], [3.581, 0.147, 23.486], [9.154, 1.888, 21.672], [7.465, 3.598, 19.015], [1.143, 7.14, 23.443], [1.139, 0.145, 23.437], [9.422, 6.231, 16.494], [6.11, 5.332, 19.182], [8.321, 8.609, 17.582], [10.271, 0.14, 21.963], [6.825, 10.352, 16.23], [0.928, 6.635, 16.383], [9.695, 10.171, 14.427], [6.103, 10.437, 13.6], [5.755, 1.649, 15.19], [1.235, 0.87, 15.484], [5.735, 7.941, 15.594], [4.116, 9.088, 13.388], [0.881, 0.79, 12.737], [9.261, 6.288, 13.819], [10.379, 3.362, 15.48], [8.034, 2.167, 15.456], [2.476, 2.681, 13.561], [8.013, 9.421, 13.053], [9.104, 0.245, 16.777], [9.348, 4.246, 17.884], [4.311, 5.937, 15.945], [7.594, 6.683, 19.249], [2.493, 7.502, 19.596], [4.013, 3.33, 16.006]]}, "notes_on_the_results": {"known_limit": "Where our DFT code holds a lanthanide's 4f shell in the core, it uses pslibrary's PAW files with an added f projector. That projector was set by agreement with VASP, so a repeat in VASP isn't wholly independent. "}, "run_times": ["melt and quench of 2 cells with the learned potential PET-MAD, 64 runs (164 atoms): 2,229 to 6,141 s each on 4 vCPUs (AMD EPYC, Intel Xeon).", "r²SCAN relaxation in our DFT code, 128 runs (164 atoms): 141 to 1,591 s each on 16 vCPUs (AMD EPYC, Intel Xeon).", "HSE06 single point in our DFT code, 4 runs (164 atoms): 401 to 1,098 s each on 16 vCPUs (AMD EPYC, Intel Xeon)."]}